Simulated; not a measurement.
{"formula": "Ra2AmSbO6", "space_group": "R-3m", "property": "refractive index and optical absorption", "method": {"name": "r²SCAN by independent particles, moved to HSE06's gap, without excitons, local fields, phonons or spin–orbit coupling", "program": "dft", "known_error": "In our test on PbTe, whose gap spin–orbit coupling nearly closes, this method falsely made it a solar cell of 28% efficiency."}, "notes": ["Spin–orbit coupling, which is left out, splits a partly filled f shell, and may change the gap and this spectrum markedly.", "The onsets share the error of HSE06's gap. We have no test on such magnets, and in our tests on four magnetic dioxides of actinides HSE06 missed the measured gap by 0.3 eV on average.", "Coordinates of k are in the reciprocal axes of the conventional cell.", "The remaining notes are on the crystal's structure and ground state.", "Nearly all the compounds of Am and Ra from which the hull is built are copies of like elements' compounds, so a missing competing phase is likelier than usual.", "A partly filled 5f shell has several states in r²SCAN, and a calculation can end in one that is up to 0.1 eV per atom above the lowest, with another gap and another ranking of the magnetic orders. In our tests against measurement, r²SCAN bound trivalent americium too weakly, by about 0.8 eV for each Am atom, and tetravalent by 0.4. So it can make americium divalent where it really isn't.", "The ground state's moments on americium are the spins alone, without the orbital moments that spin–orbit coupling brings. In trivalent americium, the usual kind, the orbital moment cancels the spin, so americium may really have no moment.", "r²SCAN puts the filled 5f levels of americium too high and the empty ones too low, so the real gap may be much wider than r²SCAN's, as it was by 1.5 to 2 eV in our tests of three dioxides.", "The ground state's two gaps alone don't show whether spin–orbit coupling has inverted the bands.", "With spin–orbit coupling a gap in r²SCAN is usually too narrow, unless the bands are inverted, so it needn't be nearer the real one than the gap without.", "r²SCAN can choose the wrong magnetic order, or give one to a crystal that really has none."], "caution": "Some of these results are doubtful; see the notes after them.", "structure": {"cell": {"a": 6.132, "c": 14.922}, "sites": [["Ra", "6c", 0, 0, 0.2503], ["Am", "3a", 0, 0, 0], ["Sb", "3b", 0, 0, 0.5], ["O", "18h", 0.1543, 0.8457, 0.5775]], "relaxed_in": "r²SCAN", "starting_structure": "a guess, made by putting other elements into another crystal's structure, with its cell estimated from like compounds, by learned potentials and a fit to DFT's volumes"}, "values": {"refractive_index_at_long_wavelengths": 1.98, "electronic_permittivity": 3.92, "refractive_index_at_589_nm": 2.04, "refractive_index_at_589_nm_by_polarisation": {"across c": 2.02, "along c": 2.08}, "abbe_number": null, "onset_of_direct_absorption_at_1_per_μm_eV": 2.73, "onset_above_band_gap_eV": 0.07, "onset_of_direct_absorption_at_10_per_μm_eV": 3.16, "direct_absorption_at_589_nm_per_μm": 0, "efficiency_of_an_ideal_solar_cell_0.5_μm_thick_by_direct_absorption_percent": 7.7}, "ground_state": {"method": "r²SCAN", "program": "dft", "energy_above_hull_meV_per_atom": 0, "magnetic_order": "ferromagnetic", "kind_of_order_is_decided_in_this_method": false}, "notes_on_the_results": {"notes": ["Spin–orbit coupling takes much of r²SCAN's gap, so this spectrum, which lacks it, may be far from the real one.", "Every transition is moved up by 2.42 eV, which makes the least direct gap 2.71 eV, as in HSE06. The band gap in HSE06 is 2.66 eV, and without phonons nothing is absorbed between the two.", "The transition across r²SCAN's least direct gap, at the zone-boundary point k = (0, 0, 1.5), is forbidden or nearly so: its Kane energy 2|p|²/m is under 0.01 eV. No transition at that point up to 3.0 eV higher has a mean Kane energy of 1 eV.", "The polarisations' onsets lie close together: their spread, from where one reaches 1 per μm to where all do, is 0.01 eV.", "Up to 10 eV, the mean ε₂, smoothed by 0.1 eV, has peaks of 1.4 at 3.2 eV and 1.8 at 7.3 eV.", "The mean index rises by 0.0852 from 656 to 486 nm, for an Abbe number of 12.2, which doesn't count, since the crystal absorbs at or near those wavelengths.", "Sunlight (AM1.5G) offers 4.4 mA/cm² above the band gap of 2.66 eV, of which a film 500 nm thick on a mirror, with no reflection at its front, absorbs 3.6. With only the radiative loss of a perfect absorber with that gap, a film's efficiency would be 7.7%. That is as uncertain as the absorption near the edge.", "The shift exceeds the gap that it corrects, so the strength of the absorption near the edge is uncertain. Where that absorption is strong, the index is uncertain too, even at long wavelengths. In a magnet one shift for all transitions is crude, and those within an ion's own shell, which colour many such crystals, are missing. With Am, spin–orbit coupling could lower the edge by anything from almost nothing to about 1.2 eV, and no value from this spectrum is corrected for that. If p, d or f levels of Am and Sb form a band edge, spin–orbit coupling mixes them, which can brighten a weak or forbidden transition, though not one that parity forbids. r²SCAN misplaces the f levels of Am, so the transitions from or to them are unreliable.", "The remaining notes are on the crystal's structure and ground state.", "The crystal's structure is within 0.1 Å of space group Fm-3m.", "The crystal's relaxation began in space group R-3 with 10 atoms in the primitive cell, and ended within 0.03 Å of the higher symmetry of space group R-3m.", "The magnetic order is undecided, since the lowest states are too close to rank with confidence.", "The gap depends on the order: in r²SCAN and on the same k-points, another state, with opposed spins and no net moment, has a gap that is 0.23 eV wider."]}, "run_times": {"this_property": ["HSE06 single point with band energies, 2 runs (10 atoms, 50 k-points, bands at 2 k-points, spin-polarised): 1.8 to 5.6 min each on 16 vCPUs.", "PBEsol+U single point, 3 runs (10 atoms, 16 k-points, spin-polarised): 10 to 20 s each on 4 vCPUs (Intel Xeon), summing to 40 s.", "PBEsol+U search for the lowest filling of the orbitals (10 atoms, 16 k-points, spin-polarised, light settings): 39 s on 4 vCPUs (Intel Xeon).", "r²SCAN single point with independent-particle optics, 2 runs (10 atoms, 8×8×8 k-mesh, spin-polarised): 33 s (1 k-point for the optics, 35 empty bands) and 3.6 min (56 empty bands, k·p interpolation between the k-points) on 16 vCPUs (AMD EPYC).", "Together these used 3.2 vCPU-hours."]}}